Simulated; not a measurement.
{"material": "amorphous Al₇₀Ta₂₄Ti₆ oxide", "family": "amorphous high-κ oxides", "design": {"base": "Al", "second": "Ti", "second_percent": 6, "third": "Ta", "third_percent": 24, "fourth": null, "fourth_percent": 0, "nitrogen": 0}, "nominal_atomic_percent": {"Al": 25.27, "O": 63.9, "Ta": 8.66, "Ti": 2.17}, "method": "One cell of this glass, which learned potentials quenched from the melt and DFT then relaxed. One cell's values scatter about the glass's. Springs kept the hot anions from pairing. So fast a quench leaves more disorder than a real glass has, and the composition may really crystallise or unmix. VASP then calculated the cells in r²SCAN+rVV10 at one k-point, without spin. A learned potential proposes how the ions follow a strain or a field, and directions in which it slides are pinned. That can leave one cell's modulus a fifth too high. The moduli are Voigt's averages, an upper bound. Neighbours are counted within 1.32 times the cation's usual distance to its three nearest anions, and their means are over the cations. The mean bond length averages each kind of bond's median. The formation energy is from the elements' crystals and molecules, with no correction. The electrons' responses are plain r²SCAN's. The spectrum is of independent electrons on a finer mesh, with the empty bands raised by HSE06's shift. Tauc's line is fitted where α is 30,000 to 200,000 per cm, and no gap is given where it ends well below the cells' lowest transitions. The index is at 633 nm, from ε∞ in a finite field, with that spectrum's dispersion.", "check_against_measurements": {"summary": "Against measurements on dense films and bulk glasses of oxides and oxynitrides, this method's mean error, and its root-mean-square error in a change, were: density 1% low and 5% (45 cases); Young's modulus 18% low and 21% (29 cases); index 1% high and 3% (34 cases); dielectric constant κ 3% low and 37% (76 cases); Tauc gap 13% low and 23% (31 cases, and 1 with no value). Over amorphous materials of all sorts, they were 1% high and 2% for 50 bond lengths, and 1% high and 13% for 53 coordination numbers. No formation energy or thermal conductivity was compared.", "properties": {"density": {"bar": "met", "least_change_taken_as_resolved": "12%"}, "Young's modulus": {"bar": "missed, with an error in a change of 21% (23% among films), against a bar of 11% and 64% for predicting no change", "least_change_taken_as_resolved": "26%"}, "refractive index": {"bar": "missed, with an error in a change of 4.1% among films, against a bar of 3.5% and 19% for predicting no change", "least_change_taken_as_resolved": "7%"}, "dielectric constant κ": {"bar": "missed, with an error in a change of 37% (45% among films), against a bar of 15% and 90% for predicting no change", "least_change_taken_as_resolved": "57%"}, "Tauc gap": {"bar": "missed, with an error in a change of 23%, against a bar of 9% and 39% for predicting no change", "least_change_taken_as_resolved": "26%"}, "mean bond length": {"bar": "missed, with an error in a change of 2.7% among films, against a bar of 2% and 22% for predicting no change", "least_change_taken_as_resolved": "4%"}, "mean coordination number": {"bar": "missed, with an error in a change of 13% (15% among films), against a bar of 10% and 69% for predicting no change", "least_change_taken_as_resolved": "17%"}}}, "atoms_in_the_cell": {"Al": 26, "O": 63, "Ta": 8, "Ti": 2}, "density_g_per_cm3": 4.634, "youngs_modulus_gpa": 137.596, "mean_coordination": 5.028, "mean_bond_length_angstrom": 1.87, "formation_energy_ev_per_atom": -3.164, "static_dielectric_constant": 11.926, "refractive_index": 1.829, "tauc_gap_ev": 4.668, "bulk_modulus_gpa": 112.408, "shear_modulus_gpa": 53.085, "electronic_dielectric_constant": 3.256, "hse06_gap_between_levels_at_gamma_ev": 4.172, "failures": [], "structure_from_the_learned_potential": {"cubic_cell_side_angstrom": 10.552, "positions_angstrom": {"Al": [[4.72, 0.209, 0.229], [2.713, 6.178, 6.788], [0.122, 1.166, 0.013], [6.62, 3.472, 8.677], [4.768, 3.475, 6.141], [7.655, 4.737, 6.039], [8.935, 1.875, 2.496], [6.165, 7.913, 1.294], [5.613, 4.864, 1.025], [8.701, 6.759, 9.757], [3.987, 7.007, 3.518], [9.903, 9.598, 9.058], [6.875, 8.68, 9.277], [2.449, 5.974, 1.056], [1.58, 7.131, 9.008], [7.783, 0.841, 10.353], [8.305, 6.753, 2.513], [2.753, 1.103, 5.436], [1.622, 1.854, 2.967], [1.667, 9.021, 0.716], [2.317, 3.155, 0.773], [6.105, 5.012, 3.632], [9.532, 5.373, 4.458], [4.092, 4.472, 9.29], [5.99, 1.892, 2.118], [10.142, 10.263, 5.814]], "O": [[7.139, 7.326, 10.392], [8.912, 3.722, 5.044], [3.348, 3.063, 10.009], [0.491, 9.955, 10.413], [6.564, 5.971, 6.844], [4.248, 1.967, 5.592], [7.744, 2.161, 9.179], [10.087, 0.881, 8.837], [9.131, 1.04, 0.939], [1.008, 6.716, 7.367], [7.544, 8.406, 2.503], [5.766, 8.848, 7.894], [10.385, 2.93, 9.932], [7.842, 5.602, 3.817], [8.161, 7.514, 8.149], [4.257, 5.181, 3.496], [3.214, 10.241, 6.406], [7.175, 8.751, 5.452], [4.59, 8.002, 2.166], [3.354, 4.612, 5.983], [7.371, 1.236, 3.017], [4.464, 1.027, 1.944], [8.975, 3.542, 1.781], [9.983, 6.799, 3.429], [7.884, 3.741, 7.468], [8.172, 9.852, 9.58], [10.266, 7.684, 9.246], [10.427, 1.904, 3.442], [5.481, 10.021, 3.768], [2.555, 3.375, 2.537], [9.205, 6.271, 1.008], [0.521, 4.514, 4.293], [4.211, 0.248, 9.094], [9.265, 1.534, 6.477], [5.955, 3.648, 2.276], [2.949, 5.754, 8.589], [2.109, 6.398, 5.054], [9.077, 5.036, 9.415], [0.228, 3.499, 7.101], [5.98, 4.46, 9.947], [1.026, 8.883, 2.368], [3.985, 5.373, 0.55], [6.414, 6.146, 1.941], [1.251, 4.68, 0.692], [1.957, 2.724, 4.778], [5.776, 9.282, 0.148], [3.034, 8.481, 4.019], [9.132, 6.07, 6.06], [3.988, 7.529, 6.792], [9.804, 9.361, 7.302], [5.435, 6.945, 4.556], [2.261, 6.288, 2.748], [0.329, 8.623, 5.298], [1.808, 7.317, 0.218], [1.369, 1.698, 1.164], [5.05, 3.637, 7.873], [0.921, 0.89, 5.788], [6.16, 4.096, 5.185], [2.555, 0.511, 3.684], [2.357, 8.698, 8.738], [9.022, 10.27, 4.419], [6.24, 1.3, 0.433], [3.209, 9.827, 0.973]], "Ta": [[9.88, 4.48, 0.48], [5.912, 7.545, 6.271], [3.822, 9.436, 7.897], [1.086, 7.78, 3.848], [9.419, 2.558, 8.095], [0.005, 2.703, 5.357], [3.885, 9.868, 2.871], [2.505, 4.599, 4.183]], "Ti": [[9.783, 7.452, 7.154], [7.416, 9.739, 3.913]]}}, "structure_relaxed_by_dft": {"cubic_cell_side_angstrom": 10.524, "positions_angstrom": {"Al": [[4.676, 0.233, 0.222], [2.837, 6.17, 6.769], [0.127, 1.153, 0.011], [6.62, 3.504, 8.649], [4.771, 3.425, 6.12], [7.612, 4.646, 5.975], [8.919, 1.891, 2.527], [6.114, 7.88, 1.336], [5.536, 4.867, 1.026], [8.568, 6.71, 9.584], [4.037, 7.096, 3.842], [9.845, 9.558, 9.021], [6.817, 8.729, 9.327], [2.38, 5.959, 1.08], [1.566, 7.07, 8.939], [7.777, 0.877, 10.367], [8.273, 6.719, 2.471], [2.76, 1.074, 5.384], [1.636, 1.869, 2.944], [1.643, 8.984, 0.717], [2.287, 3.166, 0.727], [6.069, 5.024, 3.608], [9.492, 5.362, 4.436], [4.068, 4.427, 9.243], [5.961, 1.898, 2.129], [10.096, 10.257, 5.788]], "O": [[7.067, 7.306, 10.335], [8.916, 3.699, 4.981], [3.31, 3.02, 9.933], [0.464, 9.896, 10.377], [6.554, 5.784, 6.927], [4.256, 1.939, 5.511], [7.739, 2.216, 9.228], [10.033, 0.868, 8.824], [9.129, 1.057, 0.97], [1.06, 6.675, 7.252], [7.524, 8.375, 2.494], [5.792, 8.929, 7.912], [10.349, 2.924, 9.895], [7.805, 5.569, 3.789], [8.007, 7.562, 8.005], [4.241, 5.307, 3.451], [3.238, 10.178, 6.332], [7.298, 8.706, 5.453], [4.58, 7.96, 2.312], [3.369, 4.576, 5.958], [7.351, 1.271, 3.02], [4.423, 1.046, 1.93], [8.951, 3.563, 1.795], [9.915, 6.761, 3.384], [7.841, 3.604, 7.365], [8.141, 9.849, 9.604], [10.175, 7.6, 9.099], [10.43, 1.981, 3.429], [5.515, 10.017, 3.767], [2.544, 3.413, 2.499], [9.151, 6.272, 0.925], [0.593, 4.635, 4.495], [4.157, 0.232, 9.068], [9.281, 1.508, 6.436], [5.888, 3.653, 2.269], [2.942, 5.716, 8.557], [2.433, 6.509, 4.996], [8.921, 4.962, 9.337], [0.245, 3.493, 7.119], [5.913, 4.469, 9.914], [0.96, 8.839, 2.358], [3.901, 5.334, 0.565], [6.392, 6.128, 1.921], [1.209, 4.668, 0.628], [1.972, 2.721, 4.734], [5.715, 9.259, 0.219], [2.957, 8.567, 4.011], [9.072, 6.047, 6.043], [4.144, 7.486, 6.911], [9.777, 9.364, 7.274], [5.532, 6.94, 4.749], [1.995, 6.178, 2.752], [0.22, 8.439, 5.329], [1.778, 7.295, 0.189], [1.382, 1.69, 1.147], [5.038, 3.574, 7.848], [0.952, 0.865, 5.75], [6.119, 4.055, 5.123], [2.545, 0.521, 3.643], [2.31, 8.647, 8.647], [9.067, 10.275, 4.334], [6.214, 1.29, 0.447], [3.192, 9.765, 0.976]], "Ta": [[9.801, 4.484, 0.447], [6.155, 7.501, 6.479], [3.807, 9.388, 7.847], [1.086, 7.718, 3.802], [9.389, 2.551, 8.086], [0.046, 2.706, 5.373], [3.91, 9.853, 2.851], [2.53, 4.601, 4.145]], "Ti": [[9.848, 7.454, 6.993], [7.434, 9.696, 3.915]]}}, "run_times": ["melt and quench on the learned potential PET-MAD-S 1.6 (with VASP's single points, to correct its pressure), 6 runs (97 to 100 atoms): 5,681 to 6,074 s each on 4 vCPUs (AMD EPYC).", "r²SCAN+rVV10 relaxation in VASP, 6 runs (97 to 100 atoms): 214 to 1,735 s each on 16 vCPUs (AMD EPYC, Intel Xeon).", "r²SCAN response to a field in VASP, 4 runs (99 to 100 atoms): 687 to 1,555 s each on 16 vCPUs (AMD EPYC).", "r²SCAN+rVV10 force constants in VASP, 4 runs (99 to 100 atoms): 428 to 479 s each on 16 vCPUs (AMD EPYC).", "r²SCAN+rVV10 elastic constants in VASP, 6 runs (97 to 100 atoms): 567 to 1,385 s each on 16 vCPUs (AMD EPYC, Intel Xeon).", "HSE06 levels in VASP, 4 runs (99 to 100 atoms): 114 to 187 s each on 16 vCPUs (AMD EPYC, Intel Xeon).", "r²SCAN optical spectrum in VASP, 4 runs (99 to 100 atoms): 353 to 473 s each on 16 vCPUs (AMD EPYC, Intel Xeon)."]}